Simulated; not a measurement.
{"formula": "Sr3YRhO6", "space_group": "R-3c", "property": "relaxed structure and formation energy", "method": {"name": "r²SCAN", "program": "dft", "known_error": "On oxides and halides in our tests, it missed measured formation enthalpies by 0.07 eV per atom and volumes by 1% on average. Its competing phases and elements may have used any of our builds. Put on one zero, their energies agreed within 0.13 meV per atom in nine of ten, but about one magnetic run in fifty ended in another state."}, "notes": ["A learned potential took the relaxation's first steps, and DFT finished it. No distortion of lower symmetry was looked for, except any that an order of spins or orbitals brings, so the crystal may be unstable against one.", "The hull is built from a list of measured and predicted phases of these elements, in the same method. Most of those were relaxed by a learned potential and then loosely by DFT, which in a few left the potential's cell as it was.", "In our tests the cohesive energies of 22 transition metals missed by 0.4 eV per atom on average, and a compound carries its elements' errors in proportion.", "The formation energy is relative to fcc Sr (ferromagnetic in r²SCAN, unlike the real metal; the moments lower that metal by about 8 meV per Sr atom), hcp Y (ferromagnetic in r²SCAN, unlike the real metal; the moments lower that metal by about 40 meV per Y atom), fcc Rh and O₂ molecules.", "Our list of phases has no other structure of this formula, so none was compared.", "In our tests on compounds of Rh, Ir, Pd, Pt or Au with oxygen or a halogen, the gap in r²SCAN was typically 30 to 50% narrower than HSE06's, which may itself be too wide."], "values": {"formation_energy_eV_per_atom": -2.82, "energy_above_hull_meV_per_atom": 0, "cohesive_energy_eV_per_atom": 5.73, "band_gap_eV": 2.63, "gap_is_direct": false, "least_direct_gap_eV": 2.69, "density_g_per_cm3": 5.85, "volume_Å3_per_atom": 14.21, "magnetic_order": "none", "dimensions_of_bonding": 3, "is_polar": false, "nearest_neighbours_Å": {"Rh–O": 2.08, "Y–O": 2.27, "Sr–O": 2.52}, "neighbours": {"Sr": "8 O at 2.52 to 2.73 Å", "Y": "6 O at 2.27 Å [YO₆ trigonal prism]", "Rh": "6 O at 2.08 Å [RhO₆ octahedron, angles 87 to 93°]", "O": "1 Rh at 2.08 Å, 1 Y at 2.27 Å and 4 Sr at 2.52 to 2.73 Å"}, "shortest_distances_of_other_pairs_Å": {"Y–Rh": 2.83, "Sr–Rh": 3.24, "Sr–Y": 3.61, "Sr–Sr": 3.63}, "lowest_mixture_of_other_formulas": [{"formula": "Sr4RhO6", "space_group": "R-3c", "share_of_atoms": 0.75, "formation_energy_eV_per_atom": -2.512, "structure_is_from": "the Materials Project"}, {"formula": "Y2O3", "space_group": "Ia-3", "share_of_atoms": 0.227, "formation_energy_eV_per_atom": -3.871, "structure_is_from": "the Materials Project"}, {"formula": "Rh", "share_of_atoms": 0.023}], "energy_above_that_mixture_meV_per_atom": -56}, "structure": {"cell": {"a": 9.775, "c": 11.335}, "sites": [["Sr", "18e", 0.3696, 0, 0.25], ["Y", "6a", 0, 0, 0.25], ["Rh", "6b", 0, 0, 0], ["O", "36f", 0.0226, 0.179, 0.3877]], "relaxed_in": "r²SCAN", "before_relaxation": {"source": "a calculated one from the Materials Project", "space_group": "R-3c", "cell": {"a": 9.88, "c": 11.454}, "sites": [["Sr", "18e", 0.3687, 0, 0.25], ["Y", "6a", 0, 0, 0.25], ["Rh", "6b", 0, 0, 0], ["O", "36f", 0.0224, 0.1792, 0.3873]]}}, "notes_on_the_results": {"notes": ["Through its 8 O, Sr shares faces with 4 Sr and 2 Rh, edges with 4 Sr and 3 Y, and corners with 4 Sr, 2 Y and 2 Rh. Through its 6 O, Y shares faces with 2 Rh, edges with 9 Sr, and corners with 6 Sr. Through its 6 O, Rh shares faces with 6 Sr and 2 Y, and corners with 6 Sr.", "The relaxed crystal is itself among the listed phases, one from the Materials Project, and the Materials Project or the COD lists a sample in its space group.", "No moments survive from a start with parallel spins.", "The band gap is indirect, from the zone-boundary point k = (0.5, 0.5, 0) to a point near k = (0.48, 0.05, 0.25). The least direct gap lies at the zone-boundary point k = (0.5, 0.5, 0). Here k is in the reciprocal axes of the conventional cell."]}, "run_times": {"relaxation_and_ground_state": ["The learned potential PET-MAD, first guess at the structure, which DFT may not use (22 atoms): 8 s on 4 vCPUs (AMD EPYC).", "r²SCAN single point, 2 runs (22 atoms): 10 s (128 k-points) and 12 s (32 k-points, spin-polarised) on 4 vCPUs (AMD EPYC).", "r²SCAN relaxation (22 atoms, 32 k-points, 4 steps): 14 s on 4 vCPUs (AMD EPYC).", "r²SCAN single point with band energies, 3 runs (22 atoms, 32 k-points): from 6 s (bands at 43 k-points) to 7 s (bands at 37 k-points) on 16 vCPUs (AMD EPYC), summing to 19 s.", "Together these used 8.0 vCPU-minutes."]}}